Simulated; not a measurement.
{"formula": "Pb2VO2(SeO3)2Cl", "space_group": "P2_1", "property": "the gap in a hybrid that is tuned to an exact condition in this crystal", "method": {"name": "an optimally tuned hybrid, starting from the crystal as relaxed in r²SCAN", "program": "Our DFT code; Quantum ESPRESSO 7.5 and the patched development version 8.0dev_s227 for the tuning; Wannier90 4.0.3", "run_in": "an optimally tuned hybrid with spin–orbit coupling", "in_general": "It is a PBE-based variant of Wing et al.'s hybrid (arXiv:2012.03278). Exact exchange has a share 1/ε∞ at long range. At short range it is tuned until removing an electron from a valence Wannier function costs its level's depth. Elements beyond Ni bring spin–orbit coupling. On 16 simple solids' measured cells, ours missed measured gaps by 0.13 eV on average, 0.4 at worst, allowing for omitted zero-point motion. Quantum ESPRESSO gives the energies, Wannier90 the function, pydefect the images' term and our DFT code the bands. Our own scripts find the share and the function's level and spread, and take spin–orbit coupling and off-mesh edges from a simpler hybrid.", "caveats": ["With r²SCAN's permittivity in place of a hybrid's, this version's gaps lay 0.1 eV under the published method's on average in 16 solids, and 0.3 eV under at most."]}, "notes": ["The crystal as relaxed in r²SCAN was calculated, with no atom moved, in a hybrid based on PBE whose share of exact exchange changes smoothly with the distance between electrons, from one value to another, and is half-way at 1.3 Å. That distance, set by a range parameter of 0.2 per bohr, is held fixed. Quantum ESPRESSO and Wannier90 tuned the share, and our DFT code gave the bands.", "None of the solids behind this hybrid's stated error has an element beyond Ba, so its error here may be larger."], "values": {"band_gap_by_the_optimally_tuned_hybrid_in_eV": 3.04, "excess_of_the_least_direct_gap_over_the_band_gap_by_the_optimally_tuned_hybrid_in_eV": 0.15, "tuned_share_of_exact_exchange_at_short_range_in_%": 23.8, "spread_of_the_Wannier_function_that_it's_tuned_on_in_Å²": 0.99}, "structure": {"cell": {"a": 8.404, "b": 5.297, "c": 10.774, "beta": 112.11}, "sites": [["Pb", "2a", 0.1771, 0, 0.1862], ["Pb", "2a", 0.2982, 0.4585, 0.5028], ["V", "2a", 0.3517, 0.4724, 0.94], ["Se", "2a", 0.1265, 0.963, 0.8052], ["Se", "2a", 0.4897, 0.4534, 0.2737], ["Cl", "2a", 0.1212, 0.9408, 0.4424], ["O", "2a", 0.0864, 0.4136, 0.2555], ["O", "2a", 0.1352, 0.2333, 0.8939], ["O", "2a", 0.1843, 0.7366, 0.934], ["O", "2a", 0.3268, 0.3848, 0.127], ["O", "2a", 0.3341, 0.5108, 0.7862], ["O", "2a", 0.4188, 0.709, 0.334], ["O", "2a", 0.4409, 0.2278, 0.3698], ["O", "2a", 0.4734, 0.1547, 0.969]], "relaxed_in": "r²SCAN", "starting_structure": "a measured one from the Crystallography Open Database"}, "notes_on_the_results": {"notes": ["At long range the share is 21.8%, the inverse of the electronic permittivity, which by perturbation theory in r²SCAN is 4.59, the mean of the principal values 4.07, 4.67 and 5.03.", "The share at short range was tuned on a Wannier function of the topmost isolated valence bands (29 per formula unit). Of the functions nearest to O, which make up 55% of the levels near the valence top, it had the highest mean level in a first trial. Its centre is at O, and its spread is 0.99 Å².", "In exact theory, taking an electron out of the highest filled level costs just that level's depth. A solid's bands are too spread out to show whether a hybrid obeys this, so it is asked of the function. In a cell of 56 atoms, with 0.47 eV added for the hole's periodic images, taking the electron out cost 0.04 eV more than the depth at a share of 23%, and 0.24 eV less than the depth at a share of 29%. A straight line through those gives the tuned share, 23.8%. An error of a tenth in the images' term would move that by 1.0 points.", "Band gap in the tuned hybrid, with spin–orbit coupling: 3.04 eV, indirect, from a point near k = (0, 0.36, 0.5) to Γ. The least direct gap is 3.19 eV, at the zone-boundary point k = (0, 0, 0.5). Without the coupling the band gap is the same. The change that the coupling makes was found on a coarser k-mesh. Here k is in the reciprocal axes of the conventional cell."]}, "run_times": {"this_calculation": ["Our DFT code, r²SCAN DFPT permittivity and Born charges with their ground state (28 atoms, 36 k-points, further k-points of its own for the field's response): 44 s on 16 vCPUs (AMD EPYC).", "pydefect, image-charge correction: 2 s on 4 vCPUs (Intel Xeon).", "Our DFT code, PBE-based global hybrid single point with band energies, 2 runs (28 atoms, bands at 7 k-points): 4.3 min (30 k-points) and 5.2 min (12 k-points) on 16 vCPUs.", "Our DFT code, range-separated hybrid single point, 2 runs (28 atoms): 66 s (12 k-points) and 2.4 min (30 k-points) on 16 vCPUs (AMD EPYC).", "Our DFT code, r²SCAN+SOC single point with band energies (28 atoms, 12 k-points, with a search for the band edges over many further k-points): 29 s on 16 vCPUs (AMD EPYC).", "Our DFT code, PBE-based global hybrid+SOC single point with band energies (28 atoms, 12 k-points, bands at 3 k-points): 9.6 min on 32 vCPUs (AMD EPYC)."]}}